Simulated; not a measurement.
{"formula": "La6RuI10", "space_group": "P-1", "property": "electric field gradients and quadrupole couplings", "method": {"name": "r²SCAN+rVV10", "program": "dft", "known_error": "In our tests on 74 crystals, 83 quadrupole couplings of various elements lay typically 10% from the measured ones, and within 25% four times in five, though small ones can be far off."}, "notes": ["The gradients are for atoms at rest. Vzz is the tensor's principal value of largest size. A coupling is the size of eQVzz/h, for the isotope's tabulated quadrupole moment Q (Stone, IAEA, INDC(NDS)-0833, 2021). A site's number counts its element's sites in the structure's order.", "Spin–orbit coupling is left out, which can move the gradients at and beside I. In our tests it moved some heavy elements' by next to nothing, and Bi's in Bi₂Se₃ by over half."], "caution": "Some of these results are doubtful; see the notes after them.", "values": {"sites": {"La1": {"Vzz_1e21_V_per_m2": -7.37, "asymmetry": 0.46, "isotope": "139La", "quadrupole_coupling_size_MHz": 36.7, "highest_NQR_line_MHz": 7.69}, "La2": {"Vzz_1e21_V_per_m2": 5.62, "asymmetry": 0.44, "isotope": "139La", "quadrupole_coupling_size_MHz": 28.0, "highest_NQR_line_MHz": 5.89}, "La3": {"Vzz_1e21_V_per_m2": -9.21, "asymmetry": 0.8, "isotope": "139La", "quadrupole_coupling_size_MHz": 45.9, "highest_NQR_line_MHz": 9.15}, "Ru": {"Vzz_1e21_V_per_m2": 33.0, "asymmetry": 0.05, "isotope": "101Ru", "quadrupole_coupling_size_MHz": 367, "highest_NQR_line_MHz": 110}, "I1": {"Vzz_1e21_V_per_m2": 13.6, "asymmetry": 1.0, "isotope": "127I", "quadrupole_coupling_size_MHz": 225, "highest_NQR_line_MHz": 59.7}, "I2": {"Vzz_1e21_V_per_m2": -4.02, "asymmetry": 0.79, "Vzz_axis": "at 42° to its shortest bond (to La)", "isotope": "127I", "quadrupole_coupling_size_MHz": 66.9, "highest_NQR_line_MHz": 18.3}, "I3": {"Vzz_1e21_V_per_m2": -12.7, "asymmetry": 0.81, "Vzz_axis": "at 86° to its shortest bond (to La)", "isotope": "127I", "quadrupole_coupling_size_MHz": 211, "highest_NQR_line_MHz": 57.6}, "I4": {"Vzz_1e21_V_per_m2": -6.39, "asymmetry": 0.1, "Vzz_axis": "at 90° to its shortest bond (to La)", "isotope": "127I", "quadrupole_coupling_size_MHz": 106, "highest_NQR_line_MHz": 31.8}, "I5": {"Vzz_1e21_V_per_m2": 6.85, "asymmetry": 0.04, "Vzz_axis": "towards a neighbouring La", "isotope": "127I", "quadrupole_coupling_size_MHz": 114, "highest_NQR_line_MHz": 34.2}}}, "structure": {"cell": {"a": 8.054, "b": 9.826, "c": 10.128, "alpha": 108.76, "beta": 106.29, "gamma": 97.31}, "sites": [["La", "2i", 0.0238, 0.9016, 0.6961], ["La", "2i", 0.1092, 0.7701, 0.0365], ["La", "2i", 0.3739, 0.1875, 0.1404], ["Ru", "1a", 0, 0, 0], ["I", "2i", 0.0896, 0.8162, 0.3673], ["I", "2i", 0.1913, 0.6282, 0.7254], ["I", "2i", 0.2717, 0.4712, 0.0863], ["I", "2i", 0.3799, 0.2787, 0.4723], ["I", "2i", 0.452, 0.0897, 0.8161]], "relaxed_in": "r²SCAN+rVV10", "starting_structure": "a guess, made by putting other elements into another crystal's structure, and relaxing or resizing it with learned potentials"}, "ground_state": {"method": "r²SCAN+rVV10", "program": "dft", "energy_above_hull_meV_per_atom": 12, "magnetic_order": "none"}, "notes_on_the_results": {"notes": ["By Löwdin's projections, I1's p orbital along the axis of Vzz holds 1.70 electrons, and the two across it 1.81 each on average; I3's p orbital along the axis of Vzz holds 1.86 electrons, and the two across it 1.73 each on average; I5's p orbital along the axis of Vzz holds 1.71 electrons, and the two across it 1.77 each on average. These counts move charge from anions to cations, so they compare only between sites with like neighbours, and to about 0.03 electron. In our tests an imbalance of under 0.2 electron followed the gradient poorly.", "Where the asymmetry is near 1, Vzz's sign and axis say little.", "The remaining notes are on the crystal's structure and ground state.", "In r²SCAN+rVV10, a gap as narrow as this crystal's is often half the real one, or less."]}, "run_times": {"this_property": ["r²SCAN+rVV10 single point with electric field gradients (17 atoms, 80 k-points): 48 s on 16 vCPUs (Intel Xeon).", "r²SCAN+rVV10 single point (17 atoms, 80 k-points): 72 s on 16 vCPUs (Intel Xeon).", "Together these used 32 vCPU-minutes."]}}